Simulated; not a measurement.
{"material": "amorphous Mo₅₀Si₅₀", "nominal_atomic_percent": {"Mo": 50.0, "Si": 50.0}, "how_its_cells_were_made": "The learned potential PET-MAD-S 1.6 cooled 6 melts of about 100 atoms (starting temperature 2000 to 2300 K) at 22 to 25 K/ps, with its pressure corrected to DFT's, to 45% of their starting temperature, and then to 300 K in a few ps. VASP, in r²SCAN at one k-point, without spin, then relaxed each glass's atoms and volume at 0 K. So fast a quench leaves more disorder than a real glass has, and the composition may really crystallise or unmix.", "cell": "Number 1 of 6. One cell's values scatter about the glass's.", "atoms_in_the_cell": {"Mo": 50, "Si": 50}, "structure": {"method": "A learned potential's quench, relaxed in r²SCAN by VASP.", "cubic_cell_side_angstrom": 11.308, "positions_angstrom": {"Mo": [[7.7, 6.22, 9.74], [6.27, 10.38, 4.14], [9.5, 4.18, 7.49], [2.26, 10.32, 9.47], [7.43, 4.85, 5.32], [4.58, 9.4, 0.15], [9.68, 8.03, 8.9], [6.61, 8.87, 9.89], [1.47, 0.64, 6.69], [3.55, 3.66, 0.5], [3.38, 10.35, 2.86], [11.03, 1.03, 2.58], [0.24, 5.67, 9.22], [4.73, 6.55, 3.9], [3.86, 0.17, 5.14], [4.43, 6.46, 10.93], [8.41, 4.57, 0.91], [9.06, 10.66, 10.25], [2.48, 7.51, 5.94], [9.57, 7.45, 2.03], [0.08, 3.47, 0.4], [9.2, 10.62, 3.43], [7.41, 9.91, 1.26], [1.01, 4.86, 6.53], [6.04, 2.58, 1.3], [0.66, 9.46, 2.59], [0.25, 9.68, 6.93], [6.37, 0.45, 10.88], [2.37, 5.37, 2.14], [3.98, 8.2, 8.57], [0.4, 0.47, 0.12], [5.98, 2.12, 4.63], [10.91, 7.06, 6.71], [7.51, 2.98, 9.74], [9.46, 0.94, 7.51], [0.05, 8.56, 10.96], [0.47, 2.65, 8.67], [3.43, 1.3, 8.56], [2.93, 4.14, 9.29], [0.29, 6.53, 4.02], [5.94, 9.97, 7.03], [3.61, 0.85, 0.47], [6.77, 7.61, 5.43], [5.11, 3.59, 7.27], [8.79, 1.48, 0.84], [8.79, 9.28, 5.92], [0.54, 3.59, 3.76], [6.57, 7.15, 1.12], [2.92, 2.94, 4.78], [9.1, 2.4, 4.76]], "Si": [[4.7, 6.29, 6.42], [4.09, 1.7, 2.92], [4.95, 4.34, 4.87], [2.51, 2.99, 7.12], [5.47, 11.25, 1.86], [8.47, 6.61, 7.11], [8.27, 9.89, 8.11], [7.43, 1.0, 2.91], [7.67, 8.5, 3.31], [1.61, 0.92, 4.11], [10.83, 8.86, 4.65], [11.29, 11.24, 8.97], [10.1, 4.77, 5.16], [2.51, 5.4, 4.62], [6.14, 4.64, 11.11], [2.57, 8.07, 10.72], [7.5, 3.56, 3.11], [11.24, 2.61, 6.15], [10.65, 0.31, 5.25], [4.79, 10.59, 9.23], [1.8, 9.75, 4.92], [10.82, 5.24, 2.05], [5.03, 2.57, 10.01], [1.92, 5.67, 11.05], [5.36, 1.1, 6.87], [5.18, 8.68, 2.48], [9.85, 1.72, 9.94], [7.85, 0.34, 5.54], [7.11, 4.72, 7.94], [2.54, 7.75, 3.35], [9.15, 6.94, 4.62], [10.0, 6.32, 11.05], [8.67, 8.31, 11.19], [0.91, 7.26, 1.55], [4.97, 5.16, 1.88], [10.02, 10.21, 1.18], [4.88, 5.62, 8.75], [6.36, 7.62, 7.84], [1.06, 8.09, 8.65], [4.44, 8.89, 5.15], [1.84, 2.3, 1.88], [2.15, 10.1, 0.69], [7.12, 0.52, 8.57], [3.11, 9.97, 7.1], [9.72, 4.13, 9.99], [1.99, 2.13, 10.5], [2.45, 6.22, 8.07], [7.55, 5.99, 3.03], [7.52, 2.59, 6.84], [9.75, 3.13, 2.45]]}}, "density": {"method": "The volume that VASP's r²SCAN gave after the learned potential's quench.", "known_error": "Against 31 measured amorphous metals it was 3% high on average, and its root-mean-square error in a change was 9%.", "g_per_cm3": 7.12}, "resistivity": {"method": "Calculated by the Kubo–Greenwood formula, in r²SCAN without spin, by our plane-wave PAW DFT code, at 500 eV on a shifted 3×3×3 mesh. The formula's delta function is broadened to a half-width of 0.1 eV at 1/e of its height. The conductivity is averaged over the axes. The structure is VASP's relaxed one, with no thermal motion, so the temperature enters only by the Fermi function. Spin–orbit coupling, localisation beyond the cell, and a real sample's impurities, voids and surfaces are left out.", "known_error": "It narrowly missed our bar on 93 measured amorphous metals with under 40% of Mn, Fe and Co. It was about 10% low on average, and the root-mean-square error of the logarithm was 26% (32% among films), against 53% for one constant. By a split made afterwards, the 71 that are based on transition metals give 21% against 28%, with 83% of clearly different pairs in the right order, where our bar is 85%. All ten that measure over 300 µΩ cm came out at 0.4 to 0.7 of that. Only one of the 93 held nitrogen, and none was a boride or phosphide of an early transition metal.", "cautions": ["Some of these results are doubtful; see the notes after them."], "at_300_k_microohm_cm": 265.0, "at_other_broadenings_microohm_cm": {"0.05 eV": 317.0, "0.2 eV": 227.0, "0.4 eV": 210.0}, "notes_on_the_results": {"cautions": ["In this cell, the program found no broadening at which the conductivity is level at 300 K.", "The ten checked alloys that were calculated at over 200 µΩ cm came out at 0.5 to 1.4 of their measured values, and mostly too low."]}}, "density_of_states": {"method": "Our sums over the same levels, in r²SCAN without spin, by our plane-wave PAW DFT code, each broadened by exp(−x²/s²) with s = 0.15 eV, and counting both spins.", "known_error": "It wasn't checked against measurements. A measured Sommerfeld coefficient is larger than the bare one, by the electrons' coupling to vibrations and spins.", "at_the_fermi_level_per_ev_and_atom": 0.5}, "run_times": ["r²SCAN ground state and Kubo–Greenwood sums in our DFT code (100 atoms): 169 s on 16 vCPUs (AMD EPYC)."]}